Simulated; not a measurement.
{"formula": "Hf4Ni15Ga", "space_group": "P4/mmm", "property": "Bader charges", "method": {"name": "r²SCAN, with Bader's analysis of the density", "program": "our DFT code", "known_error": "In our tests on over 100 crystals, our DFT code's and VASP's mean charges of an element differed by 0.01 e in the median, and by about 0.3 e at most, in perchlorates, where our DFT code's match a calculation with all the electrons."}, "notes": ["Sites are numbered by element in the order of the structure's list, and are given only where an element's atoms differ by 0.05 e or more.", "A Bader charge is not an oxidation state: in a salt it's usually smaller, and in an alloy it also counts how the atoms share the space.", "Our own script averages the atoms' charges, and gives any maximum of the density on a bond between two like atoms of a non-metal or metalloid to those atoms.", "Electrons between the atoms, as in an electride, count as an atom's unless the density has a maximum there.", "The values leave out spin–orbit coupling."], "caution": "The crystal's structure or ground state is in some doubt; see the notes after the results.", "structure": {"cell": {"a": 3.677, "c": 18.154}, "sites": [["Hf", "2g", 0, 0, 0.1924], ["Hf", "2g", 0, 0, 0.3975], ["Ni", "1c", 0.5, 0.5, 0], ["Ni", "2e", 0, 0.5, 0.5], ["Ni", "2h", 0.5, 0.5, 0.1947], ["Ni", "2h", 0.5, 0.5, 0.3988], ["Ni", "4i", 0, 0.5, 0.0921], ["Ni", "4i", 0, 0.5, 0.2964], ["Ga", "1a", 0, 0, 0]], "relaxed_in": "r²SCAN", "starting_structure": "a calculated one from the Alexandria database"}, "values": {"mean_charges_e": {"Hf": 1.6, "Ni": -0.45, "Ga": 0.44}, "charges_of_unlike_sites_e": {"Ni1": -0.14, "Ni2": -0.52, "Ni3": -0.52, "Ni4": -0.54, "Ni5": -0.36, "Ni6": -0.52}, "mean_basin_volumes_Å3": {"Hf": 11.9, "Ni": 12.4, "Ga": 11.2}}, "ground_state": {"method": "r²SCAN", "program": "our DFT code", "energy_above_hull_meV_per_atom": 13, "magnetic_order": "ferromagnetic", "kind_of_order_is_decided_in_this_method": false}, "notes_on_the_results": {"notes": ["The remaining notes are on the crystal's structure and ground state.", "The magnetic order is undecided, since the lowest states are too close to rank with confidence. DFT often gives a metal weak moments that the real one lacks, so this one's may not be real."]}, "run_times": {"this_property": ["Our DFT code, r²SCAN single point with Bader charges (20 atoms, 900 k-points, spin-polarised): 5.5 min on 16 vCPUs (Intel Xeon)."]}}